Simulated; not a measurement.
{"formula": "Sn3Se4", "space_group": "R-3m", "property": "surface energy and work function", "of": {"face": "(0 1 -1 8)", "termination": "half a plane of SnSe2, with Se at 0.10 Å beneath it as cut"}, "method": {"name": "r²SCAN+rVV10 on a slab", "program": "dft", "known_error": "In our r²SCAN tests, work functions were 0.2 eV too low on average and up to 0.7 (37 faces of 16 crystals), and five elements' mean surface energies within 21% of measurement; compounds' are untested."}, "notes": ["The surface stress is rough: in our test on one face of a metal, it went from 0.8 to 1.9 N/m with the mesh and the thickness.", "Layers, chains or molecules can stay where the learned potential left them, with forces under the limit, so the outer atoms' moves are unsure.", "The cut leaves half of one plane on each side, and a face that ends in a whole plane can have very different values.", "The cut breaks 13.9 Sn–Se (2.75 to 3.05 Å) bonds per nm², for the two new faces together.", "The slab is bare and stoichiometric. A learned potential (PET-OMat) chose its cut and starting positions, from which r²SCAN+rVV10 relaxed it, with its middle held. A reconstruction may have been missed, and no other thickness was tried.", "The values leave out spin–orbit coupling."], "caution": "Some of these results are doubtful; see the notes after them.", "structure": {"cell": {"a": 4.046, "c": 39.178}, "sites": [["Sn", "3a", 0, 0, 0], ["Sn", "6c", 0, 0, 0.2409], ["Se", "6c", 0, 0, 0.1295], ["Se", "6c", 0, 0, 0.3756]], "relaxed_in": "r²SCAN+rVV10", "starting_structure": "a calculated one from the Alexandria database", "slab": {"atoms": 56, "thickness_A": 11.4, "surface_cell": {"a": 4.05, "b": 32.12, "gamma": 90.0}}}, "values": {"surface_energy_J_per_m2": 0.39, "work_function_eV": 4.76, "tensile_surface_stress_averaged_over_directions_N_per_m": 0.7, "outer_atoms_move_out_from_slab_middle_A": {"Se": {"least": -0.16, "greatest": -0.03}, "Sn": 0.06}}, "ground_state": {"method": "r²SCAN+rVV10", "program": "dft", "energy_above_hull_meV_per_atom": 39, "magnetic_order": "none"}, "notes_on_the_results": {"notes": ["Relaxing forms new Sn–Se bonds of 2.79 Å in place of severed ones.", "It moves Sn atoms by up to 1.8 Å, so the values are of a face that has rearranged, and may no longer end as it was cut.", "Another cut of this face gives 0.31 J/m²."]}, "run_times": {"this_property": ["The learned potential PET-OMat, first guess at the structure, which DFT may not use (7 atoms): 7 s on 4 vCPUs (AMD EPYC).", "The learned potential PET-OMat, screening and relaxations of candidate slabs, 3 runs (at most 112 atoms): from 53 s (1 face) to 2.2 min (14 faces) on 16 vCPUs, summing to 4.6 min.", "r²SCAN+rVV10 relaxation in a fixed cell (7 atoms, 81 k-points, cell with vacuum, 5 steps): 42 s on 4 vCPUs (AMD EPYC 7R43).", "r²SCAN+rVV10 relaxation in a fixed cell, 3 runs (cell with vacuum): from 1.9 min (35 atoms, 18 k-points, 9 steps) to 4.8 min (56 atoms, 18 k-points, 14 steps) on 16 vCPUs (AMD EPYC), summing to 8.9 min.", "r²SCAN+rVV10 single point, 2 runs (7 atoms): 13 s (196 k-points, cell with vacuum) and 29 s (980 k-points) on 4 vCPUs (Intel Xeon 6975P-C).", "r²SCAN+rVV10 single point, 6 runs: from 38 s (7 atoms, 1,092 k-points) to 1.8 min (56 atoms, 28 k-points, cell with vacuum) on 16 vCPUs (AMD EPYC), summing to 6.6 min.", "r²SCAN+rVV10 single point with band energies (28 atoms, 56 k-points, bands at 21 k-points, cell with vacuum): 70 s on 16 vCPUs (AMD EPYC).", "Together these used 5.8 vCPU-hours.", "These runs were for 4 cuts of its faces together."]}}